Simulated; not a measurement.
{"series": "Re in place of Si at the dislocations of Si", "what_changes": "the dislocation", "about": "These values are gathered from the members' own records, and the series may have further members that aren't given here. A pair of members is compared in the methods that have both. The methods disagree on it if two put it in opposite orders, each by more than any stated margin, and it's otherwise too close to tell if one is within that margin. Signs are counted likewise. A percentage is null where the mean size is within the margin. Agreement between methods doesn't show that they're right.", "quantities": [{"quantity": "the binding energy at the best place found, with the Fermi level at mid-gap unless a note says otherwise, in eV (positive for attraction)", "methods_and_checks": ["Plane-wave PAW DFT, on periodic arrays of dislocations 1 to 4 nm apart. r²SCAN relaxed the structures, and the other methods are single points. This kind of calculation missed its small check against measurements. In Si, r²SCAN binds neutral O 44% and neutral B 90% more strongly than measured, and neutral Au 53% more weakly, though measurements average over sites. A weaker check of sites, mostly against images of nitride alloys, passed with 9 of 10: in eight cases in GaN, AlN and diamond (four from one experiment) r²SCAN puts the solute on the observed side of the core, as its size alone would, and in GaN it picks the dislocation that gathers more Al, but not the one that gathers more Mg. Binding energies in other hosts, and the charge levels, are unchecked."], "members": [{"member": "30° Shockley partial", "note": "Its charge is −1 at the core and −1 in the perfect crystal.", "r²SCAN": 0.32, "HSE06": 0.46, "dielectric-dependent r²SCAN hybrid": 0.35}, {"member": "90° Shockley partial (double period)", "note": "Its charge is −1 at the core and −1 in the perfect crystal.", "r²SCAN": 0.84, "HSE06": 1.09, "dielectric-dependent r²SCAN hybrid": 0.9}, {"member": "90° Shockley partial (single period)", "note": "Its charge is −1 at the core and −1 in the perfect crystal. Its record lists doubts.", "r²SCAN": 1.09, "HSE06": 1.33, "dielectric-dependent r²SCAN hybrid": 1.15}, {"member": "Frank partial of interstitial type", "note": "Its charge is −1 at the core and −1 in the perfect crystal.", "r²SCAN": 1.27, "HSE06": 1.48, "dielectric-dependent r²SCAN hybrid": 1.3}, {"member": "Frank partial of vacancy type", "note": "Its charge is 0 at the core and −1 in the perfect crystal.", "r²SCAN": 1.52, "HSE06": 1.72, "dielectric-dependent r²SCAN hybrid": 1.57}, {"member": "perfect 60° dislocation (glide set)", "note": "Its charge is −1 at the core and −1 in the perfect crystal. In r²SCAN the clean cell would itself take up charge at that Fermi level, so the neutral line isn't the true reference there.", "r²SCAN": 0.91, "HSE06": 1.17, "dielectric-dependent r²SCAN hybrid": 0.96}, {"member": "perfect screw dislocation (glide set)", "note": "Its charge is −1 at the core and −1 in the perfect crystal.", "r²SCAN": 0.86, "HSE06": 1.11, "dielectric-dependent r²SCAN hybrid": 0.91}], "agreement": {"margin": 0.03, "all methods": {"on_each_member's_sign": {"agree": 7, "disagree": 0}, "on_each_pair's_order": {"agree": 20, "disagree": 0, "too_close_to_tell": 1}}, "HSE06 against r²SCAN": {"on_each_member's_sign": {"agree": 7, "disagree": 0}, "on_each_pair's_order": {"agree": 20, "disagree": 0, "too_close_to_tell": 1}, "mean_difference": 0.221, "mean_absolute_difference_as_percent_of_the_mean_size": 22.8, "mean_absolute_difference_in_changes_between_members_as_percent_of_their_mean_size": 10.7}, "dielectric-dependent r²SCAN hybrid against r²SCAN": {"on_each_member's_sign": {"agree": 7, "disagree": 0}, "on_each_pair's_order": {"agree": 20, "disagree": 0, "too_close_to_tell": 1}, "mean_difference": 0.0471, "mean_absolute_difference_as_percent_of_the_mean_size": 4.8, "mean_absolute_difference_in_changes_between_members_as_percent_of_their_mean_size": 3.2}}}]}